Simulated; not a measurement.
{"material": "amorphous Si₅₆Ca₄₄ oxynitride with 18% N", "nominal_atomic_percent": {"Ca": 18.1, "N": 10.6, "O": 48.27, "Si": 23.03}, "how_its_cells_were_made": "The learned potential PET-MAD-S 1.6 cooled 6 melts of about 97 atoms (starting temperature 3700 to 4200 K) at 82 to 92 K/ps, with its pressure corrected to DFT's, to 45% of their starting temperature, and then to 300 K in a few ps. VASP, in r²SCAN+rVV10 without spin, then relaxed each glass's atoms and volume at 0 K. Springs kept the hot anions from pairing. So fast a quench leaves more disorder than a real glass has, and the composition may really crystallise or unmix.", "cell": "Number 2 of 6. One cell's values scatter about the glass's.", "atoms_in_the_cell": {"Ca": 17, "N": 10, "O": 46, "Si": 22}, "structure": {"method": "A learned potential's quench, last relaxed in r²SCAN+rVV10 by our DFT code.", "cubic_cell_side_angstrom": 10.844, "positions_angstrom": {"Ca": [[2.54, 5.26, 10.47], [4.95, 7.52, 5.39], [10.26, 1.58, 3.46], [6.12, 4.22, 9.95], [6.35, 2.84, 4.24], [10.28, 4.11, 0.72], [0.2, 8.35, 5.39], [0.02, 3.49, 7.26], [8.55, 0.87, 9.56], [7.0, 8.2, 8.43], [3.3, 3.51, 2.74], [5.15, 1.09, 9.94], [3.58, 8.43, 9.53], [0.19, 7.28, 9.18], [8.22, 5.35, 6.73], [2.03, 0.2, 4.96], [7.81, 9.93, 3.08]], "N": [[7.79, 9.91, 0.52], [0.06, 6.38, 3.25], [6.89, 9.26, 5.44], [9.9, 8.55, 1.73], [0.92, 10.64, 1.12], [8.79, 7.55, 10.05], [8.12, 6.35, 2.42], [1.78, 8.16, 2.18], [5.59, 5.25, 1.42], [4.18, 4.67, 8.61]], "O": [[4.71, 2.22, 7.28], [9.15, 2.15, 0.69], [5.33, 9.74, 10.11], [9.01, 8.12, 4.17], [6.89, 3.6, 6.34], [6.07, 7.87, 0.99], [9.67, 5.3, 8.79], [7.57, 10.32, 7.94], [4.33, 7.45, 2.91], [6.98, 6.61, 5.35], [10.57, 3.72, 2.99], [1.86, 1.56, 3.05], [0.91, 3.62, 9.43], [4.21, 3.88, 4.7], [2.33, 6.61, 8.57], [5.69, 10.24, 1.94], [4.74, 7.39, 7.78], [8.09, 4.94, 0.13], [3.55, 0.71, 1.11], [0.57, 6.25, 0.44], [0.56, 10.21, 6.63], [3.78, 6.97, 0.27], [7.55, 3.67, 2.31], [7.94, 1.29, 2.91], [6.48, 2.02, 0.56], [1.69, 4.56, 4.55], [10.12, 4.84, 5.5], [7.12, 5.88, 8.76], [3.15, 2.26, 9.22], [4.77, 1.56, 3.3], [1.01, 0.86, 9.53], [0.36, 10.02, 3.68], [1.56, 9.1, 9.7], [1.75, 2.43, 0.65], [2.67, 8.35, 4.85], [3.48, 10.05, 3.22], [8.94, 7.71, 6.71], [10.01, 9.87, 10.1], [9.02, 0.07, 5.68], [9.87, 1.49, 7.78], [0.29, 1.69, 5.54], [6.64, 1.09, 6.11], [2.48, 3.46, 6.81], [3.38, 5.85, 6.22], [2.34, 5.35, 1.98], [6.8, 2.25, 8.71]], "Si": [[10.37, 0.61, 6.52], [3.65, 3.24, 7.96], [1.62, 2.29, 9.86], [9.42, 7.2, 2.81], [9.04, 8.85, 0.21], [2.97, 4.44, 5.51], [3.04, 8.43, 3.28], [0.08, 4.83, 4.09], [1.98, 1.05, 1.56], [0.72, 10.29, 10.28], [6.22, 9.42, 0.59], [4.9, 6.8, 1.41], [6.37, 2.33, 7.16], [3.7, 6.12, 7.83], [7.76, 2.19, 1.54], [4.45, 0.28, 2.45], [7.52, 10.55, 6.35], [1.23, 6.51, 1.93], [7.27, 5.19, 1.68], [7.93, 7.91, 5.45], [8.46, 5.96, 9.68], [0.51, 9.35, 2.21]]}}, "density": {"method": "The volume that VASP's r²SCAN+rVV10 gave after the learned potential's quench.", "known_error": "It was 4% from the measured density (root mean square) in 45 oxide glasses and dense films.", "g_per_cm3": 2.83}, "thermal_conductivity": {"method": "Calculated by the harmonic theory of Allen and Feldman, in r²SCAN+rVV10 without spin, by our plane-wave PAW DFT code. That relaxed the cell's atoms again at its volume, to 0.003 eV/Å, and found its force constants by perturbation theory, at 500 eV and Γ. They were interpolated to 4×4×4 wavevectors, with the long-ranged forces of the Born charges. A mode's diffusivity sums its couplings to the others by the heat flux, and we gave that sum's delta function a Gaussian's standard deviation of 1.4 meV, which is four spacings of the lower half of the modes. The modes have Bose–Einstein statistics, and the structure is frozen at every temperature. Anharmonicity, the long free paths of sound waves, any electrons' heat and a film's interfaces are left out.", "known_error": "It usually reads low, and it failed its check on films. For about 55 bulk oxide glasses at room temperature, it gave a median 0.8 of the measured value, and 0.65 to 1.1 for eight in ten. About a quarter of those were measured as diffusivities, which we multiplied by our own heat capacities. For 19 oxide and nitride films the median was 0.8 too, but that range was 0.5 to 1.6, and it predicted the changes between one laboratory's films no better than assuming none. In–Zn and In–Ga–Zn oxides read 0.45 to 0.75, and no oxide of Hf or Zr could be checked. Other temperatures are nearly unchecked, and the cold values can be much lower still, as Si₃N₄'s was at 100 K.", "at_300_k_w_per_m_k": 0.859, "along_x_y_and_z_at_300_k_w_per_m_k": [0.906, 0.879, 0.792], "by_temperature_w_per_m_k": {"100 K": 0.459, "150 K": 0.626, "200 K": 0.734, "250 K": 0.807, "300 K": 0.859, "400 K": 0.927, "500 K": 0.968, "600 K": 0.993}}, "dielectric_response": {"method": "Perturbation theory in r²SCAN+rVV10 by our DFT code, on a shifted 2×2×2 mesh, with the ions' part from the harmonic modes at Γ. One soft mode can dominate that part in a cell.", "known_error": "These weren't themselves checked against measurements. In 356 oxide cells both constants were a median 2% above those of a method in VASP, whose static constant erred by about 25% against measured oxides. That one was 1.6 to 1.8 times too high for five of nine films with much La or Zr, and only 0.4 to 0.6 of the four highest measured constants, those of Nb₂O₅, SrTa₂O₆, LaLuO₃ and a bismuth borate.", "electronic_dielectric_constant": 2.89, "static_dielectric_constant": 9.58, "mean_born_charges_e": {"Ca": 2.37, "N": -2.18, "O": -1.85, "Si": 3.03}}, "run_times": ["r²SCAN+rVV10 relaxation, perturbation theory with a field and Allen–Feldman sums in our DFT code (95 atoms): 452 s on 16 vCPUs (AMD EPYC)."]}